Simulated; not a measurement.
{"material": "amorphous SiO₂/largely crystalline HfO₂ with an oxide layer of Y, at 10.9×10¹⁴ cations/cm²", "family": "thinner and thicker dipole layers between amorphous silica and largely crystalline hafnia", "design": {"dopant": "Y", "codopant": null, "share": 50, "cations": 12}, "added_cations_1e14_per_cm2": {"Y": 10.88}, "method": "Learned potentials made this structure. NEP89 quenched the two films, and PET-MAD relaxed them, and then, with every mass set to 25 u, melted the middle of the stack at 5000 K, held it at 3200 K for 4.5 ps, cooled it to 1400 K in 9 ps and then to 100 K, and relaxed it. r²SCAN at 500 eV (PAW, Γ point, dipole correction) then relaxed it for up to 12 steps, towards 0.12 eV/Å. Atoms tagged 0 stayed where the potentials put them, and those tagged 2 moved as one body. The undoped stacks' and crystalline oxides' values were calculated beforehand in the DFT code, with the same PAW files. A threshold shift is the vacuum step of a blank, which is the same stack with a layer of HfO₂, less this stack's. The blank's layer has as many cations as this one. What HSE06 adds to the blank is taken from a blank with eight. No cell was tested for whether bonds still join the silica to the hafnia.", "check_against_measurements": "At this dose the method failed its check. With La, Al and Y, mean shifts from the blank were 0.37 V off, where predicting no shift gives 0.29, though the three came out in the measured order. From the stack with no layer, which wasn't the check's zero, they were 0.20 V off. The measured values were interpolated or scaled from other doses, and the other elements and quantities are unchecked at this one. Measured with Y alone, in other stacks: −0.14 V for 0.1 nm of its oxide, and −0.22 V for 0.7 nm (Zheng et al., IEEE Transactions on Electron Devices, 2022).", "limits": "There is no silicon channel, gate metal or fixed charge, and the layer was put at the interface by hand. The potentials have no explicit long-range electrostatics. PET-MAD's energies favour large dipoles more than r²SCAN's do, so it probably exaggerates differences between layers. The slab's free faces can set its gap. The melt's height is fixed by an assumed volume for each oxide, which the added thickness mostly repeats.", "note": "This is one small glass. Its step scatters from glass to glass by 0.6 to 1.2 V, depending on the layer, so only the mean of many is a prediction. A state's shares are as the DFT code divides it among the atoms, and another division would give other shares.", "zero_of_the_shifts": "The blank only adds HfO₂ to HfO₂, which should shift nothing, yet its vacuum step lies 0.41 ± 0.05 V from that of the stack with no layer, for an unknown cause. So the zero of these shifts is unsure by about that much, and those from the blank were mostly more negative than the measured ones.", "threshold_shift_of_all_cells_V": {"mean": -0.667, "standard_error": 0.079, "cells": 128, "mean_from_the_stack_with_no_layer": -0.257}, "r2SCAN": {"vacuum_step_hafnia_less_silica_eV": -1.18, "slab_gap_eV": 4.29, "highest_filled_state_shares": {"Si": 0.0, "O": 0.94, "Hf": 0.02, "Y": 0.03}, "lowest_empty_state_shares": {"Si": 0.0, "O": 0.41, "Hf": 0.59, "Y": 0.0}, "threshold_shift_V": -0.545, "largest_force_left_eV_per_angstrom": 0.091, "dopants": {"Y": {"effective_coordination_number": 5.34, "oxygen_bond_angstrom": 2.272, "share_of_its_oxygens_on_Si": 0.54, "share_of_its_oxygens_on_Hf": 0.54}}, "Si_O_Si_bridges": 37, "oxygens_on_one_Si": 22, "O_O_bonds": 0}, "structure_from_the_learned_potentials": {"cell_angstrom": [10.5, 10.5, 31.0], "elements": "Si Si O O O O Si Si O Si Si Si O O Si O O O O O Si Si Si O Si Si O O Si Si O Si O O O O O Si Si O O O O O O O O O O O Si O Si O O O Si O O O Si O O O O O O O O Si Si O O O O O O O O Hf Hf O Hf Hf O O Hf O O Hf Hf O O O Hf O O O O O O O Hf O O Hf Hf Hf Hf O O Hf Hf O O O Hf Hf O O O O O O Hf O O Hf Hf O O O O Hf O O Hf O O O Hf O Hf O Y O O Y O Y Y O Y Y O O O Y Y O O Y O O O Y O Y O O O O O Y", "tags": "010100010111011111010101011000001110111100011011101101011010000110011010122222112222222112211212121211111112222112212221112122121212211111221111111111111111111111111111111111", "positions_angstrom": [[0.085, 1.847, 6.484], [0.92, 7.956, 9.452], [5.733, 1.923, 9.147], [5.926, 3.73, 13.387], [9.48, 2.924, 5.853], [9.494, 8.159, 6.424], [8.336, 3.964, 6.48], [8.646, 3.704, 16.423], [6.788, 7.422, 6.194], [6.203, 2.191, 13.039], [6.82, 1.339, 10.14], [2.254, 3.419, 14.717], [6.843, 3.628, 5.905], [2.764, 7.395, 15.793], [4.928, 9.511, 10.845], [1.172, 8.53, 10.938], [7.722, 8.065, 13.77], [9.139, 3.428, 14.832], [8.656, 5.58, 6.375], [9.769, 0.48, 15.489], [0.212, 9.227, 6.775], [2.771, 5.187, 12.397], [4.4, 2.756, 8.752], [1.687, 4.772, 11.245], [8.275, 7.118, 6.856], [8.638, 6.788, 9.934], [3.706, 0.029, 10.9], [4.267, 8.167, 5.413], [3.259, 9.254, 6.163], [3.869, 7.798, 8.531], [1.657, 8.867, 6.052], [5.261, 3.991, 6.166], [9.415, 6.06, 14.773], [7.668, 5.587, 10.409], [2.538, 9.157, 13.242], [4.216, 2.88, 5.541], [5.279, 8.878, 12.347], [8.847, 8.465, 12.647], [9.986, 4.698, 14.179], [4.084, 3.467, 10.158], [1.594, 2.156, 5.935], [10.28, 0.24, 6.288], [2.362, 7.375, 8.959], [4.771, 8.215, 9.838], [8.661, 0.898, 19.974], [8.092, 7.309, 8.476], [8.345, 1.563, 9.618], [5.011, 1.101, 13.204], [8.484, 10.062, 12.638], [3.715, 9.208, 7.733], [0.361, 3.864, 11.473], [7.554, 10.21, 17.042], [5.203, 6.975, 6.092], [6.704, 2.363, 11.458], [8.313, 3.641, 8.06], [9.875, 4.616, 12.572], [8.844, 0.644, 16.836], [0.012, 2.103, 8.086], [10.281, 6.774, 9.583], [4.516, 6.73, 7.532], [3.172, 1.799, 6.212], [5.078, 5.465, 5.466], [3.427, 1.845, 7.823], [0.692, 0.081, 12.485], [10.002, 3.62, 10.124], [3.462, 0.288, 5.656], [4.916, 3.97, 7.778], [5.502, 6.335, 15.052], [8.604, 7.877, 11.174], [9.313, 2.744, 8.954], [1.134, 9.031, 12.468], [0.502, 9.185, 8.394], [0.578, 9.731, 21.112], [4.38, 4.265, 23.774], [1.904, 2.509, 25.532], [4.713, 6.014, 25.586], [9.963, 2.507, 25.587], [1.904, 6.012, 25.533], [1.046, 6.327, 17.709], [9.738, 6.068, 18.838], [3.27, 9.511, 24.059], [7.153, 9.513, 25.531], [5.858, 7.76, 25.161], [0.606, 4.256, 25.162], [4.38, 0.762, 23.775], [1.852, 7.762, 23.574], [0.605, 7.758, 25.161], [3.433, 4.191, 19.907], [5.154, 1.696, 17.655], [0.609, 0.757, 25.162], [8.521, 9.51, 24.059], [5.703, 0.292, 20.468], [6.257, 2.722, 20.848], [9.633, 0.759, 23.774], [6.528, 9.92, 13.538], [7.103, 7.758, 23.574], [3.008, 0.561, 19.855], [1.904, 9.51, 25.532], [0.122, 7.299, 20.246], [7.154, 6.013, 25.534], [0.787, 4.644, 19.772], [3.042, 9.493, 21.975], [7.487, 4.26, 21.306], [2.833, 7.955, 19.819], [1.438, 2.449, 17.956], [1.559, 7.931, 21.398], [1.912, 4.052, 21.328], [3.269, 6.014, 24.06], [5.855, 0.76, 25.162], [4.712, 9.51, 25.586], [7.15, 2.51, 25.531], [2.978, 8.154, 17.571], [7.368, 0.972, 21.393], [9.963, 6.008, 25.584], [1.853, 4.261, 23.576], [6.035, 5.568, 20.703], [8.52, 2.508, 24.06], [8.52, 6.008, 24.059], [4.71, 2.514, 25.587], [8.06, 9.427, 21.775], [3.13, 2.454, 21.914], [7.331, 4.65, 16.312], [9.63, 4.256, 23.775], [8.476, 2.585, 22.031], [3.27, 2.513, 24.059], [7.102, 0.76, 23.575], [0.696, 2.368, 21.05], [5.855, 4.262, 25.163], [5.405, 10.36, 17.032], [7.1, 4.262, 23.576], [5.232, 7.873, 21.044], [1.853, 0.763, 23.574], [9.631, 7.759, 23.772], [7.213, 7.552, 21.349], [10.005, 0.471, 17.972], [2.762, 6.037, 21.742], [4.295, 9.47, 20.294], [3.894, 6.205, 18.207], [4.381, 7.762, 23.773], [9.963, 9.508, 25.586], [1.821, 0.794, 21.468], [8.346, 6.032, 22.013], [4.219, 6.173, 20.154], [4.881, 8.961, 18.386], [4.552, 2.199, 19.695], [4.241, 5.747, 11.988], [3.229, 3.881, 15.931], [0.497, 7.345, 15.91], [9.103, 7.208, 17.213], [2.7, 1.105, 12.503], [1.484, 0.644, 16.747], [2.202, 6.323, 13.36], [9.682, 1.302, 13.472], [7.536, 6.927, 15.693], [10.379, 8.23, 13.225], [8.155, 7.564, 19.634], [3.024, 3.739, 13.284], [9.476, 9.375, 19.575], [5.336, 4.334, 15.437], [8.339, 2.22, 17.013], [0.738, 2.485, 12.198], [2.187, 4.535, 17.911], [1.918, 1.833, 14.72], [7.356, 1.414, 13.874], [9.778, 4.325, 17.377], [3.924, 7.544, 13.921], [3.426, 10.046, 16.662], [10.001, 2.641, 19.151], [6.379, 10.34, 10.576], [8.63, 4.47, 19.703], [5.736, 9.369, 15.207], [1.146, 8.969, 17.369], [0.96, 4.408, 14.818], [5.803, 4.604, 11.062]]}, "structure_after_r2SCAN": {"cell_angstrom": [10.5, 10.5, 31.0], "elements": "Si Si O O O O Si Si O Si Si Si O O Si O O O O O Si Si Si O Si Si O O Si Si O Si O O O O O Si Si O O O O O O O O O O O Si O Si O O O Si O O O Si O O O O O O O O Si Si O O O O O O O O Hf Hf O Hf Hf O O Hf O O Hf Hf O O O Hf O O O O O O O Hf O O Hf Hf Hf Hf O O Hf Hf O O O Hf Hf O O O O O O Hf O O Hf Hf O O O O Hf O O Hf O O O Hf O Hf O Y O O Y O Y Y O Y Y O O O Y Y O O Y O O O Y O Y O O O O O Y", "tags": "010100010111011111010101011000001110111100011011101101011010000110011010122222112222222112211212121211111112222112212221112122121212211111221111111111111111111111111111111111", "positions_angstrom": [[0.085, 1.847, 6.484], [0.922, 7.953, 9.434], [5.733, 1.923, 9.147], [5.916, 3.797, 13.312], [9.48, 2.924, 5.853], [9.494, 8.159, 6.424], [8.336, 3.964, 6.48], [8.675, 3.76, 16.191], [6.788, 7.422, 6.194], [6.214, 2.263, 12.972], [6.846, 1.362, 10.115], [2.266, 3.51, 14.487], [6.843, 3.628, 5.905], [2.817, 7.378, 15.551], [4.947, 9.544, 10.741], [1.192, 8.524, 10.907], [7.771, 8.227, 13.674], [9.142, 3.516, 14.589], [8.656, 5.58, 6.375], [9.815, 0.568, 15.181], [0.212, 9.227, 6.775], [2.78, 5.32, 12.193], [4.4, 2.756, 8.752], [1.725, 4.902, 11.015], [8.275, 7.118, 6.856], [8.663, 6.792, 9.916], [3.721, 0.052, 10.728], [4.267, 8.167, 5.413], [3.259, 9.254, 6.163], [3.869, 7.798, 8.531], [1.657, 8.867, 6.052], [5.261, 3.991, 6.166], [9.406, 6.148, 14.56], [7.693, 5.599, 10.4], [2.551, 9.307, 13.187], [4.216, 2.88, 5.541], [5.285, 8.93, 12.236], [8.897, 8.593, 12.55], [10.004, 4.795, 13.987], [4.061, 3.417, 10.175], [1.594, 2.156, 5.935], [10.28, 0.24, 6.288], [2.362, 7.375, 8.959], [4.817, 8.214, 9.788], [8.702, 0.857, 19.629], [8.092, 7.309, 8.476], [8.38, 1.555, 9.614], [5.011, 1.183, 13.03], [8.506, 10.172, 12.428], [3.715, 9.208, 7.733], [0.421, 3.992, 11.306], [7.587, 10.25, 16.664], [5.203, 6.975, 6.092], [6.779, 2.412, 11.411], [8.313, 3.641, 8.06], [9.941, 4.754, 12.386], [8.886, 0.688, 16.523], [0.012, 2.103, 8.086], [10.296, 6.762, 9.547], [4.516, 6.73, 7.532], [3.172, 1.799, 6.212], [5.078, 5.465, 5.466], [3.427, 1.845, 7.823], [0.729, 0.19, 12.249], [9.994, 3.713, 10.026], [3.462, 0.288, 5.656], [4.916, 3.97, 7.778], [5.567, 6.443, 14.839], [8.657, 7.896, 11.131], [9.313, 2.744, 8.954], [1.175, 9.146, 12.384], [0.502, 9.185, 8.394], [0.66, 9.717, 20.741], [4.447, 4.239, 23.424], [1.971, 2.484, 25.182], [4.78, 5.989, 25.236], [10.03, 2.482, 25.237], [1.971, 5.986, 25.183], [1.114, 6.369, 17.456], [9.794, 6.07, 18.558], [3.337, 9.486, 23.709], [7.22, 9.487, 25.181], [5.925, 7.735, 24.811], [0.673, 4.231, 24.812], [4.447, 0.737, 23.425], [1.919, 7.736, 23.223], [0.672, 7.732, 24.81], [3.461, 4.188, 19.579], [5.194, 1.751, 17.351], [0.676, 0.732, 24.812], [8.588, 9.485, 23.709], [5.754, 0.286, 20.136], [6.313, 2.697, 20.531], [9.7, 0.733, 23.424], [6.55, 10.004, 13.381], [7.17, 7.732, 23.224], [3.071, 0.533, 19.503], [1.971, 9.484, 25.182], [0.177, 7.292, 19.957], [7.221, 5.988, 25.183], [0.801, 4.646, 19.496], [3.111, 9.476, 21.634], [7.538, 4.235, 20.974], [2.902, 7.923, 19.493], [1.462, 2.456, 17.686], [1.63, 7.918, 21.068], [1.966, 4.035, 21.002], [3.336, 5.988, 23.709], [5.922, 0.735, 24.811], [4.779, 9.485, 25.236], [7.217, 2.484, 25.181], [3.018, 8.173, 17.292], [7.429, 0.95, 21.051], [10.03, 5.983, 25.234], [1.92, 4.235, 23.226], [6.089, 5.544, 20.386], [8.586, 2.482, 23.71], [8.587, 5.983, 23.709], [4.777, 2.488, 25.237], [8.13, 9.397, 21.442], [3.203, 2.431, 21.563], [7.373, 4.725, 16.16], [9.697, 4.231, 23.425], [8.553, 2.563, 21.674], [3.337, 2.487, 23.709], [7.169, 0.734, 23.225], [0.765, 2.348, 20.729], [5.922, 4.236, 24.812], [5.424, 10.401, 16.76], [7.167, 4.237, 23.226], [5.297, 7.855, 20.703], [1.92, 0.737, 23.224], [9.698, 7.734, 23.422], [7.271, 7.526, 21.024], [10.043, 0.467, 17.648], [2.832, 6.024, 21.42], [4.369, 9.458, 19.965], [4.004, 6.175, 17.876], [4.448, 7.737, 23.422], [10.03, 9.483, 25.236], [1.885, 0.773, 21.115], [8.42, 6.003, 21.668], [4.29, 6.155, 19.823], [4.96, 8.954, 18.072], [4.59, 2.206, 19.398], [4.266, 5.856, 11.812], [3.251, 3.922, 15.702], [0.561, 7.38, 15.624], [9.208, 7.306, 16.981], [2.732, 1.235, 12.266], [1.531, 0.68, 16.454], [2.189, 6.47, 13.122], [9.7, 1.413, 13.204], [7.573, 7.044, 15.543], [10.41, 8.402, 13.193], [8.2, 7.534, 19.316], [3.016, 3.879, 13.07], [9.55, 9.34, 19.215], [5.344, 4.481, 15.355], [8.4, 2.264, 16.77], [0.799, 2.611, 12.016], [2.19, 4.544, 17.625], [1.943, 1.925, 14.47], [7.346, 1.466, 13.812], [9.858, 4.369, 17.088], [3.978, 7.637, 13.72], [3.456, 10.077, 16.409], [10.031, 2.628, 18.862], [6.41, 10.358, 10.516], [8.655, 4.446, 19.363], [5.673, 9.394, 14.973], [1.194, 8.998, 17.074], [0.978, 4.509, 14.637], [5.819, 4.648, 10.996]]}, "run_times": ["melt and quench of 2 cells with the learned potential PET-MAD, 64 runs (174 atoms): 2,222 to 5,512 s each on 4 vCPUs (AMD EPYC, Intel Xeon).", "r²SCAN relaxation, 128 runs (174 atoms): 111 to 937 s each on 16 vCPUs (AMD EPYC, Intel Xeon).", "HSE06 single point, 4 runs (174 atoms): 446 to 554 s each on 16 vCPUs (AMD EPYC)."]}